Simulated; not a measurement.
{"formula": "Ca6AsP2N", "space_group": "P2_1/c", "property": "spin–orbit splittings at the band edges", "method": {"name": "r²SCAN with spin–orbit coupling", "program": "dft", "known_error": "In our tests on 11 semiconductors with no atom heavier than tellurium, r²SCAN's split-off energies were typically 5% under the measured ones (in Carrier and Wei, arXiv:cond-mat/0403409), while its gaps are usually too narrow, and its spin splittings have had only one test against measurement (Sakano et al., arXiv:1205.3005)."}, "notes": ["The bands, and so the gap, were made self-consistent with spin–orbit coupling, with no atom moved.", "The crystal has an inversion, which with time reversal keeps every level twofold, so no band's spins are split.", "Coordinates of k are in the reciprocal axes of the conventional cell.", "The remaining notes are on the crystal's structure and ground state.", "The gap in r²SCAN is typically 20 to 30% too narrow, by our tests."], "structure": {"cell": {"a": 6.863, "b": 7.298, "c": 11.998, "beta": 124.81}, "sites": [["Ca", "4e", 0.1522, 0.1737, 0.4415], ["Ca", "4e", 0.2574, 0.7115, 0.4283], ["Ca", "4e", 0.3974, 0.063, 0.27], ["As", "2a", 0, 0, 0], ["P", "4e", 0.2251, 0.0701, 0.7463], ["N", "2d", 0.5, 0, 0.5]], "relaxed_in": "r²SCAN", "starting_structure": "a calculated one from the Alexandria database"}, "values": {"r²SCAN_gap_without_the_coupling_eV": 1.61, "r²SCAN_gap_with_the_coupling_eV": 1.6, "valence_top_at": "zone-boundary point k = (0.5, 0.5, −0.5)", "conduction_bottom_at": "Γ", "valence_spin_splitting_meV": 0, "valence_spin_splitting_coefficient_α_eV_Å": 0, "conduction_spin_splitting_meV": 0, "conduction_spin_splitting_coefficient_α_eV_Å": 0}, "ground_state": {"method": "r²SCAN", "program": "dft", "energy_above_hull_meV_per_atom": 94, "magnetic_order": "none"}, "notes_on_the_results": {"notes": ["Without the coupling, neither edge is a threefold level that lies clear of the other bands, so no split-off energy is given."]}, "run_times": {"this_property": ["r²SCAN+SOC single point with band energies (20 atoms, 24 k-points, with a search for the band edges over many further k-points): 27 s on 16 vCPUs (Intel Xeon)."]}}